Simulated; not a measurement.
{"formula": "Fe2TiAl", "space_group": "P4/mmm", "property": "electric field gradients and quadrupole couplings", "method": {"name": "r²SCAN", "program": "dft", "known_error": "In our tests on 74 crystals, none a known magnet or with a U, 83 quadrupole couplings lay typically 10% from the measured ones, but small ones can be far off, and in four salts with nearly degenerate d orbitals Fe's Mössbauer splittings were mostly 1.6 to 3 times too large."}, "notes": ["The gradients are for atoms at rest. Vzz is the tensor's principal value of largest size. A coupling is the size of eQVzz/h, for the isotope's tabulated quadrupole moment Q (Stone, IAEA, INDC(NDS)-0833, 2021).", "The gradients are those of the magnetic state, whose order, uneven filling of the orbitals or slight distortion can give a site a gradient or an asymmetry that the structure's symmetry forbids. Where it makes a site's atoms differ, the largest is given. An NQR line leaves out the hyperfine field of that order, which would split it.", "The remaining notes are on the crystal's structure and ground state.", "r²SCAN puts the magnetic metals Cr, Fe and Co too low in energy beside many of their compounds, so one that has been made can seem unstable, most of all where that element is among its competing phases.", "r²SCAN can give a metal moments that are too large, or that the real one lacks, and can choose the wrong order."], "caution": "Some of these results are doubtful; see the notes after them.", "values": {"sites": {"Fe": {"Vzz_1e21_V_per_m2": -0.89, "asymmetry": 0.0}, "Ti": {"Vzz_1e21_V_per_m2": 1.39, "asymmetry": 0.0, "isotope": "49Ti", "quadrupole_coupling_size_MHz": 8.32, "highest_NQR_line_MHz": 1.78}, "Al": {"Vzz_1e21_V_per_m2": -0.95, "asymmetry": 0.0, "Vzz_axis": "along c (towards a neighbouring Ti)", "isotope": "27Al", "quadrupole_coupling_size_MHz": 3.35, "highest_NQR_line_MHz": 1.01}}}, "structure": {"cell": {"a": 3.083, "c": 5.516}, "sites": [["Fe", "2g", 0, 0, 0.2631], ["Ti", "1c", 0.5, 0.5, 0], ["Al", "1d", 0.5, 0.5, 0.5]], "relaxed_in": "r²SCAN", "starting_structure": "a calculated one from the Open Quantum Materials Database"}, "ground_state": {"method": "r²SCAN", "program": "dft", "energy_above_hull_meV_per_atom": 89, "magnetic_order": "ferrimagnetic"}, "notes_on_the_results": {"notes": ["By Löwdin's projections, Al's p orbital along the axis of Vzz holds 0.97 electrons, and the two across it 0.85 each on average. These counts move charge from anions to cations, so they compare only between sites with like neighbours, and to about 0.03 electron. In our tests an imbalance of under 0.2 electron followed the gradient poorly.", "At Fe and Ti, a coarser mesh of k-points may change the gradient by up to a quarter, or by 0.04 × 10²¹ V/m² where it is small.", "The remaining notes are on the crystal's structure and ground state.", "Another structure of this formula, one from the Materials Project in space group Fm-3m, lies 46 meV per atom below the crystal."]}, "run_times": {"this_property": ["r²SCAN single point with electric field gradients, 2 runs (4 atoms, spin-polarised): 24 s (7,220 k-points) and 83 s (18,144 k-points) on 16 vCPUs (Intel Xeon).", "r²SCAN single point (4 atoms, 3,872 k-points, spin-polarised): 85 s on 4 vCPUs (Intel Xeon).", "Together these used 34 vCPU-minutes."]}}